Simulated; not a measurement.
{"formula": "LaCdPO", "space_group": "R-3m", "property": "elastic stiffness", "method": {"name": "r²SCAN, from the stresses under strains of about 1% with the atoms relaxed, at 0 K", "program": "dft", "known_error": "In our tests of r²SCAN on semiconductors and insulators without moments, the bulk modulus was typically 6% from the measured one (167 crystals), and the shear modulus 4%, mostly too high (57)."}, "notes": ["The constants are the independent ones, in Voigt's notation, with x along a and y in the plane of a and b.", "The first three moduli are a polycrystal's, as Hill's means of Reuss's and Voigt's bounds, and they give the sound speeds and the Debye temperature. The hydrostatic bulk modulus is a single crystal's, in the limit of zero pressure. The minimum conductivity is Cahill's estimate of what vibrations alone would carry in the same solid fully disordered, at high temperature, and isn't the crystal's.", "An elastically stable crystal can still have unstable vibrations.", "The remaining notes are on the crystal's structure and ground state.", "The gap in r²SCAN is typically 20 to 30% too narrow, by our tests."], "structure": {"cell": {"a": 4.193, "c": 32.19}, "sites": [["La", "6c", 0, 0, 0.1207], ["Cd", "6c", 0, 0, 0.3025], ["P", "6c", 0, 0, 0.3906], ["O", "6c", 0, 0, 0.1935]], "relaxed_in": "r²SCAN", "starting_structure": "a calculated one, made by putting other elements into a structure from the Materials Project or the Crystallography Open Database and relaxing it with the learned potential PET-OMat"}, "values": {"bulk_modulus_GPa": 85.2, "shear_modulus_GPa": 46.1, "young_modulus_GPa": 117, "poisson_ratio": 0.27, "elastically_stable": true, "elastic_constants_GPa": {"C11": 150, "C12": 58.8, "C13": 52.0, "C33": 143, "C44": 46.3, "C14": -1.0}, "density_g_per_cm3": 6.06, "hydrostatic_bulk_modulus_GPa": 85.1, "bulk_modulus_bounds_GPa": [85.1, 85.3], "shear_modulus_bounds_GPa": [46.1, 46.2], "universal_anisotropy_index": 0.01, "bulk_over_shear_modulus": 1.85, "young_moduli_along_x_y_z_GPa": [118, 118, 117], "linear_compressibilities_along_x_y_z_per_TPa": [3.73, 3.73, 4.29], "longitudinal_sound_speed_km_per_s": 4.92, "transverse_sound_speed_km_per_s": 2.76, "mean_sound_speed_km_per_s": 3.07, "debye_temperature_K": 334, "minimum_lattice_thermal_conductivity_W_per_m_K": 0.78}, "ground_state": {"method": "r²SCAN", "program": "dft", "energy_above_hull_meV_per_atom": 0, "magnetic_order": "none"}, "run_times": {"this_property": ["r²SCAN relaxation in a fixed cell for the elastic constants, 4 runs (8 atoms, 121 k-points, 4 steps): 9 to 19 s each on 16 vCPUs (Intel Xeon), summing to 58 s.", "r²SCAN relaxation in a fixed cell for the elastic constants (8 atoms, 121 k-points, 2 steps): 14 s on 4 vCPUs (Intel Xeon).", "Together these used 16 vCPU-minutes."]}}